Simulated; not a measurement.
{"formula": "AgZnF5", "space_group": "P-1", "property": "orbital make-up of the electronic states", "method": {"name": "r²SCAN, with Löwdin's projections of the states", "program": "our DFT code", "known_error": "In our tests on 61 crystals, our DFT code and VASP agreed within 0.05 eV on a centre and 1 point on a share nine times in ten, but another choice of orbitals often changes a share by 10 to 60% of itself, and typically moves a centre by 0.1 eV, or by 0.3 for an early metal's d and 0.7 for a metal's p."}, "notes": ["Our DFT code projects the states on free atoms' orbitals, made orthogonal by Löwdin's method, and our own script averages over energy, so counts and shares are approximate.", "A shell's centre is the mean energy of the middle 80% of its filled states, over all its element's atoms, and its marks are the means around their 10% and 90% points. Its count includes its share of the bonds, so a formally empty shell has one too.", "What a shell has below the lowest energy that is counted, as in the 2s bands of N, O and F, is left out, so its count can be short.", "In our tests against measurement (in arXiv:1505.05245 and arXiv:2007.11150), r²SCAN put the d states of Zn and Cd 1.6 to 3.2 eV too high.", "Energies are from the valence-band top, and states are counted down to −12 eV, or −17 for Zn 3d. A shell may have gaps between its marks, so its centre is a mean and needn't be a level. Weight in a distant band can pull a mark far out, and the centre too.", "The shares of the highest filled and the lowest empty state are means over any states that are degenerate with them. Those within 0.3 eV can differ, since a flatter band nearby can outweigh that state.", "The rest of the states lies in shells that aren't named, such as most elements' outer s, or in no orbital, as between the atoms. Most metals' empty p shells aren't projected on, so their neighbours' counts and shares take in part of that weight.", "The remaining notes are on the crystal's structure and ground state.", "In our tests on oxides and fluorides of Cu or Ag that is beyond divalent, the gap in r²SCAN was typically 45 to 65% narrower than HSE06's, which may itself be too wide."], "values": {"filled_shells": {"Ag 4d": {"electrons_per_atom": 8.9, "centre_eV": -3.64, "lower_mark_eV": -6.2, "upper_mark_eV": -1.2}, "Zn 3d": {"electrons_per_atom": 9.9, "centre_eV": -3.56, "lower_mark_eV": -5.1, "upper_mark_eV": -1.4}, "F 2p": {"electrons_per_atom": 5.6, "centre_eV": -2.9, "lower_mark_eV": -5.5, "upper_mark_eV": -1.1}}, "shares_within_0.3_eV_of_the_valence_band_top_percent": {"F 2p": 59, "Ag 4d": 24, "Zn 3d": 15, "the rest": 2}, "shares_within_0.3_eV_of_the_conduction_band_bottom_percent": {"F 2p": 51, "Ag 4d": 43, "Zn 3d": 2, "the rest": 4}, "shares_of_the_highest_filled_state_percent": {"F 2p": 59, "Ag 4d": 26, "Zn 3d": 14, "the rest": 2}, "shares_of_the_lowest_empty_state_percent": {"F 2p": 48, "Ag 4d": 43, "Zn 3d": 3, "the rest": 6}}, "structure": {"cell": {"a": 5.007, "b": 6.095, "c": 7.124, "alpha": 100.56, "beta": 88.02, "gamma": 100.27}, "sites": [["Ag", "1a", 0, 0, 0], ["Ag", "1g", 0, 0.5, 0.5], ["Zn", "2i", 0.4795, 0.325, 0.8215], ["F", "2i", 0.2177, 1.0266, 0.7694], ["F", "2i", 0.1797, 0.46, 0.7225], ["F", "2i", 0.2612, 0.8521, 0.0979], ["F", "2i", 0.3127, 0.3729, 0.0825], ["F", "2i", 0.3344, 0.6844, 0.4324]], "relaxed_in": "r²SCAN", "starting_structure": "a calculated one from the Alexandria database"}, "ground_state": {"method": "r²SCAN", "program": "our DFT code", "energy_above_hull_meV_per_atom": 46, "magnetic_order": "none"}, "run_times": {"this_property": ["Our DFT code, r²SCAN single point with density of states (14 atoms, 120 k-points, 880-point k-mesh for the density of states): 42 s on 16 vCPUs (AMD EPYC)."]}}